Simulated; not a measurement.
{"formula": "Sn3F8", "space_group": "P2_1/c", "property": "point defect", "of": {"defect": "S on F's site", "site": ["F", "4e", 0.3052, 0.0408, 0.1441]}, "method": {"name": "HSE06 supercell at one k-point, with the atoms held where r²SCAN+rVV10 left them after a search in PBEsol, and corrected for its size", "program": "VASP 6.6.1, with our DFT code for the band gap and the permittivities, and pydefect 0.10.1 for the correction", "known_error": "Only two deep acceptors' levels were checked, which were 0.06 and 0.13 eV deeper than measured."}, "notes": ["Charges from +3 to −1 were calculated, in a supercell of 88 atoms whose images lie 10.6 Å apart. There, at one mean-value k-point, away from Γ, VASP relaxed 18 defect structures with PBEsol, and then, with r²SCAN+rVV10, the best at each charge that the defect held. A relaxation stops, often at its first step in the second functional, once it is predicted to gain under 4 meV more in the first or 8 meV in the second, and that gain is counted. One that runs out of steps may have up to 50 meV left. The size correction (after Kumagai and Oba) uses a static permittivity of 7 to 25 by axis. Of three sites it is on the one that is lowest at a charge of −1, by 0.32 and 0.42 eV in PBEsol. Its other charges were started only there, and on another site its levels may differ. Of the four sites that F has, only three were calculated.", "Only the nearest neighbours are listed, so longer bonds may be left out.", "The remaining notes are on the crystal's structure and ground state.", "The gap of a halide in r²SCAN+rVV10 is typically 25 to 35% too narrow, by our tests."], "caution": "Some of these results are doubtful; see the notes after them.", "structure": {"cell": {"a": 5.044, "b": 5.278, "c": 13.371, "beta": 112.07}, "sites": [["Sn", "2a", 0, 0, 0], ["Sn", "4e", 0.3165, 0.0501, 0.3326], ["F", "4e", 0.086, 0.1115, 0.753], ["F", "4e", 0.1114, 0.1813, 0.4458], ["F", "4e", 0.2696, 0.6917, 0.4551], ["F", "4e", 0.3052, 0.0408, 0.1441]], "relaxed_in": "r²SCAN+rVV10", "starting_structure": "a calculated one from the Materials Project"}, "values": {"host_band_gap_eV": 4.5, "stable_charges": [3, 2, 1, -1], "further_charges_may_be_stable": true, "transition_levels": [{"charges": "+3/+2", "above_valence_band_eV": 0.35, "below_conduction_band_eV": 4.15}, {"charges": "+2/+1", "above_valence_band_eV": 0.81, "below_conduction_band_eV": 3.69}, {"charges": "+1/-1", "above_valence_band_eV": 1.67, "below_conduction_band_eV": 2.83}]}, "ground_state": {"method": "r²SCAN+rVV10", "program": "our DFT code", "energy_above_hull_meV_per_atom": 0, "magnetic_order": "none"}, "notes_on_the_results": {"notes": ["VASP then ran HSE06 on five of the defect's structures and on the perfect cell, with the atoms held. Those are the states that were stable in r²SCAN or might become so, and the hybrid hasn't tested any other charge. The valence-band top is the perfect cell's highest level, moved by r²SCAN's step from its k-point to the true top, and the gap of 4.5 eV is HSE06's by our DFT code. These values leave out spin–orbit coupling, which hardly changes the ground state's gap.", "As the Fermi level rises through the gap, the defect's charge goes from +3 to +2, then +1, then −1. (+3/+2) lies 0.35 eV above the valence-band top and 4.15 eV below the conduction-band bottom. (+2/+1) lies 0.81 eV above the valence-band top and 3.69 eV below the conduction-band bottom. (+1/−1) lies 1.67 eV above the valence-band top and 2.83 eV below the conduction-band bottom. It takes more than one electron at once, but there the charge 0 lies 0.01 eV higher, so near that a negative U isn't shown.", "Counting from the valence-band top, the study from r²SCAN+rVV10's energies, in the same gap, has (+3/+2) at 0.30 eV; (+2/+1) at 0.91 eV; (+1/0) at 1.62 eV; (0/−1) at 1.68 eV.", "At a charge of −1, it has 2 Sn at 2.34 to 2.63 Å and 1 F at 2.80 Å, where F had 2 Sn at 1.98 to 2.50 Å and 1 F at 2.97 Å, and lies 0.5 Å off the site. At a charge of +1, it has 3 Sn at 2.42 to 2.88 Å and 2 F at 2.88 Å, where F had 2 Sn at 1.98 to 2.50 Å and 1 F at 3.02 Å, and lies 0.8 Å off the site, and one F atom has moved 1.0 Å towards the defect's site. At a charge of +2, with one unpaired electron and 69% of the atoms' spin on one Sn and one S, it has 3 Sn at 2.46 to 2.92 Å and 2 F at 2.86 to 2.98 Å, where F had 2 Sn at 1.98 to 2.50 Å and 2 F at 2.97 to 3.02 Å, and lies 0.8 Å off the site, and one F atom has moved 1.2 Å towards the defect's site. At a charge of +3, it has 3 Sn at 2.55 to 2.64 Å and 4 F at 2.79 to 3.04 Å, where F had 2 Sn at 1.98 to 2.50 Å and 2 F at 2.81 to 2.97 Å, and lies 0.8 Å off the site, and one F atom has moved 1.1 Å towards the defect's site.", "In the study in r²SCAN, the last hole at a charge of +3 and +2 is bound hardly more deeply, if at all, than one that traps itself in the perfect crystal, which gains 1.03 eV with its self-interaction avoided. So it may belong or pass to the host, and those charges may not be stable. HSE06 often makes so wide a gap too narrow, by a few tenths of an eV or, in the widest, by over 2 eV, so levels may lie further from one edge or both than is given, and one just inside the true gap may be missed."]}, "run_times": {"this_property": ["Our DFT code, r²SCAN single point (22 atoms, 32 k-points): 10 s on 4 vCPUs (AMD EPYC).", "Our DFT code, r²SCAN single point (22 atoms, 120 k-points): 9 s on 16 vCPUs (AMD EPYC).", "Our DFT code, r²SCAN single point with band energies, 2 runs (22 atoms, 32 k-points): 7 s (bands at 31 k-points) and 12 s (bands at 90 k-points) on 16 vCPUs (AMD EPYC).", "Our DFT code, r²SCAN single point with band energies (22 atoms, 60 k-points, bands at 4 k-points): 14 s on 4 vCPUs (AMD EPYC 9R45).", "Our DFT code, HSE06 single point with band energies (22 atoms, 18 k-points, bands at 4 k-points): 97 s on 16 vCPUs (Intel Xeon).", "Our DFT code, r²SCAN DFPT Γ-point phonons, permittivity and Born charges with their ground state (22 atoms, 32 k-points, further k-points of its own for the field's response): 2.0 min on 4 vCPUs (Intel Xeon 6975P-C).", "pydefect, finite-size charge corrections, 23 runs: 2 to 3 s each on 4 vCPUs (AMD EPYC), summing to 56 s.", "Its runs, timed or not, include those on the perfect crystal, and the semilocal search for the defect's structures."]}}